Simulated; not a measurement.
{"formula": "Ba2PuTaO6", "space_group": "C2/m", "property": "orbital make-up of the electronic states", "method": {"name": "r²SCAN+U (U = 1 eV on Pu), with Löwdin's projections of the states", "program": "dft", "known_error": "We haven't tested it with a U on an f shell, and without a U another choice of orbitals often changes a share by 10 to 60% of itself, and typically moves a centre by 0.1 eV, or by 0.3 for an early metal's d and 0.7 for a metal's p."}, "notes": ["The DFT code projects the states on free atoms' orbitals, made orthogonal by Löwdin's method, and our own script averages over energy, so counts and shares are approximate.", "A shell's centre is the mean energy of the middle 80% of its filled states, over all its element's atoms, and its marks are the means around their 10% and 90% points. Its count includes its share of the bonds, so a formally empty shell has one too.", "What a shell has below the lowest energy that is counted, as in the 2s bands of N, O and F, is left out, so its count can be short.", "Energies are from the valence-band top, and states are counted down to −12 eV, or −17 for Ba 5p. A shell may have gaps between its marks, so its centre is a mean and needn't be a level. Weight in a distant band can pull a mark far out, and the centre too.", "The U lowers the filled states of the shell that it acts on and raises the empty ones, so these figures depend on its size.", "In reality the 5f states of Pu are much changed by spin–orbit coupling and by correlation, which are left out, so their figures are only a rough guide.", "The shares of the highest filled and the lowest empty state are means over any states that are degenerate with them. Those within 0.3 eV can differ, since a flatter band nearby can outweigh that state.", "The rest of the states lies in shells that aren't named, such as most elements' outer s, or in no orbital, as between the atoms. Most metals' empty p shells aren't projected on, so their neighbours' counts and shares take in part of that weight.", "The empty d shell of Ba is projected on for the shares, and not for the counts.", "The d shells of Ba and Pu are wide enough to take in part of the neighbours' states, so their weight in the filled states can be too high.", "These states are calculated without spin–orbit coupling, which would split Ba 5p and Ta 5d.", "The remaining notes are on the crystal's structure and ground state.", "With spin–orbit coupling a gap in r²SCAN+U is usually too narrow, so it needn't be nearer the real one than the gap without.", "r²SCAN+U can choose the wrong magnetic order, or give one to a crystal that really has none."], "caution": "The crystal's structure or ground state is in some doubt; see the notes after the results.", "structure": {"cell": {"a": 10.496, "b": 6.026, "c": 6.093, "beta": 125.04}, "sites": [["Ba", "4i", 0.2487, 0, 0.7438], ["Pu", "2a", 0, 0, 0], ["Ta", "2d", 0, 0.5, 0.5], ["O", "4i", 0.2714, 0, 0.2109], ["O", "8j", 0.0327, 0.2664, 0.3038]], "relaxed_in": "r²SCAN+U (U = 1 eV on Pu)", "starting_structure": "a calculated one from the Open Quantum Materials Database"}, "values": {"filled_shells": {"Ba 5p": {"electrons_per_atom": 5.9, "centre_eV": -13.14, "lower_mark_eV": -13.3, "upper_mark_eV": -12.4}, "Pu 6d": {"electrons_per_atom": 1.2, "centre_eV": -4.61, "lower_mark_eV": -6.1, "upper_mark_eV": -3.4}, "Pu 5f": {"electrons_per_atom": 5.3, "centre_eV": -0.5, "lower_mark_eV": -3.1, "upper_mark_eV": 0.0}, "Ta 5d": {"electrons_per_atom": 2.3, "centre_eV": -5.52, "lower_mark_eV": -6.2, "upper_mark_eV": -4.7}, "O 2p": {"electrons_per_atom": 5.0, "centre_eV": -4.09, "lower_mark_eV": -5.8, "upper_mark_eV": -2.9}}, "shares_within_0.3_eV_of_the_valence_band_top_percent": {"Pu 5f": 91, "O 2p": 6, "Ta 5d": 1, "Ba 5d": 1, "the rest": 1}, "shares_within_0.3_eV_of_the_conduction_band_bottom_percent": {"Ta 5d": 44, "Pu 5f": 22, "Pu 6d": 18, "Ba 5d": 9, "O 2p": 5, "the rest": 2}, "shares_of_the_highest_filled_state_percent": {"Pu 5f": 91, "O 2p": 6, "Ba 5d": 1, "the rest": 1}, "shares_of_the_lowest_empty_state_percent": {"Ta 5d": 49, "Pu 6d": 30, "Ba 5d": 13, "O 2p": 6, "the rest": 2}}, "ground_state": {"method": "r²SCAN+U", "program": "dft", "energy_above_hull_meV_per_atom": 0, "magnetic_order": "antiferromagnetic"}, "notes_on_the_results": {"notes": ["The highest energy at which Ba 5p holds most of the states is −12.96 eV, and the next band begins 6.55 eV above that.", "The remaining notes are on the crystal's structure and ground state.", "The ground state's moments on plutonium are the spins alone, without the orbital moments that spin–orbit coupling brings. The real moments on plutonium, and their order, may be quite different, or they may vanish.", "The electrons with a U may settle in several states, and this is the lowest that a search found in this cell."]}, "run_times": {"this_property": ["r²SCAN+U single point with density of states, 2 runs (20 atoms, 5×5×5 k-mesh, 11×11×11 k-mesh for the density of states, spin-polarised): 6.4 to 6.6 min each on 16 vCPUs (Intel Xeon).", "Of these, the runs added for the analysis of the shells (methods run: r²SCAN+U) used 1.7 vCPU-hours.", "Of these, the runs added for the analysis of the band edges (methods run: r²SCAN+U) used 1.8 vCPU-hours.", "A calculation may also rest on runs that weren't added for it."]}}